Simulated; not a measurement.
{"formula": "Ge3Si", "space_group": "P-4m2", "property": "core-level binding energy in X-ray photoemission", "of": {"line": "Ge 3d5/2"}, "method": {"name": "HSE06 without the valence electrons' spin–orbit coupling, with a core electron taken out of one atom in a supercell of 32 atoms, and the valence electrons relaxed (ΔSCF)", "program": "dft", "known_error": "In our tests without moments, this calculation in HSE06 put 15 measured lines of elements past Ti too low by 0.4 to 2.8 eV, so only differences between one element's crystals should be set against measurements."}, "notes": ["The hole leaves the supercell charged. The DFT code adds 0.16 eV for its periodic images, with the electrons' permittivity of 14.6 to 14.7 that it gives in r²SCAN.", "Counted from the valence band's top, an energy tells as much of that top as of the atom's charge, and a spectrum that is counted from the Fermi level would lie higher.", "The sites of Ge are numbered as the structure lists them, and a value without a site is the mean over its atoms.", "The energies are the calculation's own, with no measured line to set their scale. In the supercell, the DFT code's search for a lower state of the electrons was off. Satellites, vibrations and surfaces are left out."], "values": {"binding_energy_from_the_valence_band_top_eV": 28.84, "binding_energy_from_the_valence_band_top_by_site_eV": {"Ge1": 28.85, "Ge2": 28.84}, "counted_from": "the valence band's top"}, "structure": {"cell": {"a": 3.967, "c": 5.604}, "sites": [["Ge", "1a", 0, 0, 0], ["Ge", "2g", 0, 0.5, 0.2557], ["Si", "1c", 0.5, 0.5, 0.5]], "relaxed_in": "r²SCAN", "starting_structure": "an ordered model of a disordered alloy, made by putting other elements into a structure from the Materials Project or the Crystallography Open Database and relaxing it with the learned potential PET-OMat"}, "ground_state": {"method": "r²SCAN", "program": "dft", "energy_above_hull_meV_per_atom": 8, "magnetic_order": "none"}, "notes_on_the_results": {"notes": ["The same calculation in plain r²SCAN gives a mean of 29.86 eV. Part of that difference is the core's own, and alike in all of the element's crystals.", "The remaining notes are on the crystal's structure and ground state.", "At its size, the gap in r²SCAN is typically 20 to 40% too narrow, by our tests, and can be under half the real one."]}, "run_times": {"this_property": ["HSE06 single point (4 atoms, 128 k-points): 10 s on 16 vCPUs (AMD EPYC).", "r²SCAN DFPT permittivity and Born charges with their ground state (4 atoms, 392 k-points, 2,304-point k-mesh for the density and further k-points of its own for the field's response): 53 s on 4 vCPUs (AMD EPYC).", "pydefect, image-charge correction: 2 s on 4 vCPUs (AMD EPYC).", "HSE06 ΔSCF core-level binding energy from a ground state and a spin-polarised core-hole run (32 atoms, 16 k-points): 12 min on 16 vCPUs (AMD EPYC).", "HSE06 ΔSCF core-level binding energy from a ground state and a spin-polarised core-hole run (32 atoms, 16 k-points): 10 min on 32 vCPUs (AMD EPYC).", "r²SCAN single point (4 atoms, 128 k-points): 4 s on 4 vCPUs (AMD EPYC).", "r²SCAN ΔSCF core-level binding energy from a ground state and a spin-polarised core-hole run, 2 runs (32 atoms, 16 k-points): 37 to 44 s each on 16 vCPUs (AMD EPYC).", "Together these used 9.0 vCPU-hours."]}}